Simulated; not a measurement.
{"material": "NbBe12", "space_group": "I4/mmm (139)", "method": "Plane-wave PAW DFT in our DFT code, on a perfect, fully ordered crystal, which may really be disordered, or stable only at another pressure or temperature. The main method, r²SCAN, relaxed it at 0 K within its space group, and searched its primitive cell for a lower electronic or magnetic state. Its Fermi surface is in r²SCAN, PBEsol, LAK (the meta-GGA of Lebeda, Aschebrock and Kümmel), HSE06 and r²SCAN with spin–orbit coupling, all from that structure and any moments, with no further search. Spin–orbit coupling is left out unless it's named. The interpolated bands were cut into sheets at a row of energies, for a thermal mean at 295 K, and Chambers's formula was summed over the electrons' semiclassical orbits on them, without magnetic breakdown. Except in any section on phonons, the scattering isn't calculated. Every state is assumed to have either the same mean free path λ or the same relaxation time, whose size then cancels from the weak-field Hall coefficient. In r²SCAN with spin–orbit coupling the sheets are the program's coarser ones, since the run with the usual ones failed. The Hall tensors for assumed scattering in r²SCAN with spin–orbit coupling, at 295 K, and any bands' parts of them, come instead from further runs, in which our own code summed the weak-field limit of Chambers's formula over the sheets' triangles, with no orbits. Those sheets were cut at the usual accuracy.", "definitions": "The Hall tensor R is that of E = (R B) × J, and is negative for electrons. Its mean is a third of its trace. The Hall density is 1/|eR|, from that mean, and counts the carriers only for a single round pocket. ρλ is the resistivity times an equal path, and its mean is that of the mean conductivity. The Hall mobility is the size of the mean R over the mean resistivity, so in an anisotropic metal it mixes directions. It's left out where the anisotropy is extreme, or puts it above the mobility for every choice of axes. The ballistic conductance is per area of the named plane. x lies along a, y in the plane of a and b, and z at right angles to both.", "tests": "Our tests, as shares of a Hall tensor's largest component (or of 0.5e-10 m³/C, if that is more), for assumed scattering: in the main method, finer meshes and sheets moved about 4,000 metals' tensors at 0 K by a median 0.3%, about one in 100 by over 10%, and the worst by 56%. Our own sum over the triangles stands in for the orbits where the usual sheets failed, where ρλ differs over tenfold between directions, or where the tensors at 0 and 295 K lie very far apart. In PBEsol, VASP with BoltzTraP2 repeated 131 cells of up to 8 atoms within a median 2.5% for equal paths and 5% for equal times, though a tenth were over about 20% off, and the worst 73%. The finer settings moved the mean transverse magnetoresistance at 100 T nm by a median 0.3% of itself and up to 20%, where it's over 0.001%. HSE06's k-mesh is twice as coarse as the others', and neither it nor the phonons' meshes were tested.", "lab_check": "Our Hall coefficients missed their lab check, which was fixed beforehand for equal paths. In 15 nonmagnetic compounds at room temperature, two of them silicides and none an aluminide, the main method's differed from the measured ones by a median 59%, with one sign wrong, and 5 of 14 elements' signs were wrong too. For equal times the compounds' differed by 57%, with no sign wrong. With the phonons' own scattering they differed by 39%, with no sign wrong, in the 14 that gave a value. Most of the measurements are of films or were read off figures, and three doubtful ones were left out. Other studies of three of our worst misses, which we looked for only afterwards, differ from those used by up to tenfold and lie nearer to ours, so these figures may overstate our errors up to twofold.", "series": ["The Be–Nb system: Hall coefficients", "Crystals in I4/mmm with 4+4+4 Be and 1 X in the primitive cell: Hall coefficients"], "with_the_phonons'_scattering": "Its phonons weren't calculated, so its stability is unchecked too.", "Hall_coefficient_at_295_K_for_assumed_scattering_1e-10_m3_C": {"r²SCAN": {"equal_mean_free_paths": {"field along a": 3.02, "field along c": 6.81, "mean": 4.29}, "equal_relaxation_times": {"field along a": 4.46, "field along c": 9.09, "mean": 6.0}}, "PBEsol": {"equal_mean_free_paths": {"field along a": 2.21, "field along c": 5.32, "mean": 3.25}, "equal_relaxation_times": {"field along a": 4.37, "field along c": 8.74, "mean": 5.83}}, "LAK": {"equal_mean_free_paths": {"field along a": 3.74, "field along c": 8.34, "mean": 5.27}, "equal_relaxation_times": {"field along a": 4.55, "field along c": 9.23, "mean": 6.11}}, "HSE06": {"equal_mean_free_paths": {"field along a": 4.36, "field along c": 8.65, "mean": 5.79}, "equal_relaxation_times": {"field along a": 4.78, "field along c": 9.12, "mean": 6.22}}, "r²SCAN with spin–orbit coupling": {"equal_mean_free_paths": {"field along a": 3.01, "field along c": 7.16, "mean": 4.39}, "equal_relaxation_times": {"field along a": 4.41, "field along c": 9.2, "mean": 6.01}}}, "its_mean_for_equal_paths": {"sign": "All 5 methods with a value have it positive, though they share that assumption.", "range_across_methods_1e-10_m3_C": 2.54, "as_percent_of_their_mean_size": 55.0}, "from_that_mean": {"r²SCAN": {"sign": "as of holes", "Hall_density_1e22_per_cm3": 1.46, "Hall_density_per_atom": 0.126, "Hall_mobility_for_each_nm_of_path_cm2_V_s": 2.69}, "PBEsol": {"sign": "as of holes", "Hall_density_1e22_per_cm3": 1.92, "Hall_density_per_atom": 0.166, "Hall_mobility_for_each_nm_of_path_cm2_V_s": 2.05}, "LAK": {"sign": "as of holes", "Hall_density_1e22_per_cm3": 1.18, "Hall_density_per_atom": 0.103, "Hall_mobility_for_each_nm_of_path_cm2_V_s": 3.31}, "HSE06": {"sign": "as of holes", "Hall_density_1e22_per_cm3": 1.08, "Hall_density_per_atom": 0.0933, "Hall_mobility_for_each_nm_of_path_cm2_V_s": 3.54}, "r²SCAN with spin–orbit coupling": {"sign": "as of holes", "Hall_density_1e22_per_cm3": 1.42, "Hall_density_per_atom": 0.123, "Hall_mobility_for_each_nm_of_path_cm2_V_s": 2.74}}, "by_band_in_r²SCAN_for_equal_paths": {"about": "The bands near the Fermi level, upwards in energy, but for those with next to no part. Two that a screw axis sticks together on a face of the zone count as one.", "bands": [{"percent_of_the_conductivity": 22.7, "part_of_the_mean_Hall_coefficient_1e-10_m3_C": 4.48}, {"percent_of_the_conductivity": 74.3, "part_of_the_mean_Hall_coefficient_1e-10_m3_C": 0.277}, {"percent_of_the_conductivity": 3.0, "part_of_the_mean_Hall_coefficient_1e-10_m3_C": -0.476}]}, "magnetoresistance": {"about": "The rise of the resistivity in a field, in % and to no finer than 0.001, for equal paths. It depends only on the field times the path. A mean is over fields and currents along x, y and z. These values have no lab check.", "transverse_mean": {"r²SCAN": {"100 T nm": 2.5, "1000 T nm": 50.0}, "PBEsol": {"100 T nm": 2.5, "1000 T nm": 50.0}, "LAK": {"100 T nm": 2.3, "1000 T nm": 49.0}, "HSE06": {"100 T nm": 2.2, "1000 T nm": 47.0}, "r²SCAN with spin–orbit coupling": {"100 T nm": 2.3, "1000 T nm": 49.0}}, "longitudinal_mean": {"r²SCAN": {"100 T nm": 1.2, "1000 T nm": 24.0}, "PBEsol": {"100 T nm": 1.3, "1000 T nm": 25.0}, "LAK": {"100 T nm": 1.2, "1000 T nm": 24.0}, "HSE06": {"100 T nm": 1.1, "1000 T nm": 24.0}, "r²SCAN with spin–orbit coupling": {"100 T nm": 1.1, "1000 T nm": 24.0}}, "in_r²SCAN_at_100_T_nm": {"field along x": {"current along x": 1.5, "current along y": 2.9, "current along z": 2.0}, "field along y": {"current along x": 2.9, "current along y": 1.5, "current along z": 2.0}, "field along z": {"current along x": 2.7, "current along y": 2.7, "current along z": 0.73}}}, "Fermi_surface": {"r²SCAN": {"rho_lambda_1e-16_ohm_m2": {"along a": 20.4, "along c": 11.1, "mean": 15.9}, "mean_speed_1e5_m_s": 7.24, "ballistic_conductance_1e15_S_m2": {"(001)": 0.597, "(100)": 0.392, "(110)": 0.414, "(101)": 0.553, "(111)": 0.526}}, "PBEsol": {"rho_lambda_1e-16_ohm_m2": {"along a": 20.0, "along c": 11.2, "mean": 15.9}, "mean_speed_1e5_m_s": 6.71, "ballistic_conductance_1e15_S_m2": {"(001)": 0.593, "(100)": 0.398, "(110)": 0.418, "(101)": 0.551, "(111)": 0.524}}, "LAK": {"rho_lambda_1e-16_ohm_m2": {"along a": 20.8, "along c": 10.9, "mean": 15.9}, "mean_speed_1e5_m_s": 7.46, "ballistic_conductance_1e15_S_m2": {"(001)": 0.604, "(100)": 0.387, "(110)": 0.408, "(101)": 0.558, "(111)": 0.528}}, "HSE06": {"rho_lambda_1e-16_ohm_m2": {"along a": 21.1, "along c": 11.3, "mean": 16.4}, "mean_speed_1e5_m_s": 8.21, "ballistic_conductance_1e15_S_m2": {"(001)": 0.583, "(100)": 0.38, "(110)": 0.4, "(101)": 0.54, "(111)": 0.512}}, "r²SCAN with spin–orbit coupling": {"rho_lambda_1e-16_ohm_m2": {"along a": 20.6, "along c": 11.1, "mean": 16.0}, "mean_speed_1e5_m_s": 7.2, "ballistic_conductance_1e15_S_m2": {"(001)": 0.593, "(100)": 0.388, "(110)": 0.41, "(101)": 0.549, "(111)": 0.522}}}, "at_0_K": {"Hall_coefficient_1e-10_m3_C": {"r²SCAN": {"equal_mean_free_paths": {"field along a": 4.85, "field along c": 11.0, "mean": 6.89}, "equal_relaxation_times": {"field along a": 4.85, "field along c": 10.1, "mean": 6.59}}}, "largest_change_of_a_component_with_finer_meshes_and_sheets_in_r²SCAN": {"equal_mean_free_paths": {"1e-10_m3_C": 0.01, "percent_of_the_largest_component": 0.1}, "equal_relaxation_times": {"1e-10_m3_C": 0.01, "percent_of_the_largest_component": 0.1}}}, "copper_calculated_likewise": {"Hall_coefficient_at_295_K_1e-10_m3_C": {"with_the_phonons'_scattering": {"r²SCAN": -0.399, "PBEsol": -0.389, "RPBE": -0.477}, "equal_mean_free_paths": {"r²SCAN": -0.357, "PBEsol": -0.358, "LAK": -0.35, "HSE06": -0.375}, "equal_relaxation_times": {"r²SCAN": -0.452, "PBEsol": -0.453, "LAK": -0.444, "HSE06": -0.472}}, "transverse_magnetoresistance_at_100_T_nm_percent": {"r²SCAN": 0.027, "PBEsol": 0.027, "LAK": 0.027, "HSE06": 0.028}}, "structure_in_r²SCAN": {"conventional_cell": {"lengths_A": [7.3312, 7.3312, 4.1889], "angles_deg": [90.0, 90.0, 90.0]}, "primitive_vectors_A": [[-3.6656, 3.6656, 2.0944], [3.6656, -3.6656, 2.0944], [3.6656, 3.6656, -2.0944]], "fractional_sites": [["Nb", 0.0, 0.0, 0.0], ["Be", 0.5, 0.5, 0.5], ["Be", 0.0, 0.0, 0.5], ["Be", 0.5, 0.0, 0.0], ["Be", 0.0, 0.5, 0.0], ["Be", 0.0, 0.3522, 0.3522], ["Be", 0.0, 0.6478, 0.6478], ["Be", 0.3522, 0.0, 0.3522], ["Be", 0.6478, 0.0, 0.6478], ["Be", 0.5, 0.2829, 0.7829], ["Be", 0.5, 0.7171, 0.2171], ["Be", 0.2829, 0.5, 0.7829], ["Be", 0.7171, 0.5, 0.2171]]}, "run_times": ["r²SCAN relaxation of the crystal, with a search for lower electronic states, in our DFT code (13 atoms): 160 s on 32 vCPUs (AMD EPYC).", "r²SCAN Fermi sheets at 295 K, with their orbits in a magnetic field, in our DFT code (13 atoms): 423 s on 16 vCPUs (Intel Xeon).", "r²SCAN Fermi sheets at 0 K, with their orbits in a magnetic field, in our DFT code, 2 runs (13 atoms): 21 to 69 s each on 16 vCPUs (AMD EPYC, Intel Xeon).", "PBEsol Fermi sheets at 295 K, with their orbits in a magnetic field, in our DFT code (13 atoms): 171 s on 16 vCPUs (AMD EPYC).", "LAK Fermi sheets at 295 K, with their orbits in a magnetic field, in our DFT code (13 atoms): 160 s on 16 vCPUs (AMD EPYC).", "HSE06 Fermi sheets at 295 K, with their orbits in a magnetic field, in our DFT code (13 atoms): 283 s on 16 vCPUs (Intel Xeon).", "r²SCAN with spin–orbit coupling Fermi sheets at 295 K, with their orbits in a magnetic field, in our DFT code, in which at least one calculation stopped for want of memory: 72 s on 16 vCPUs (AMD EPYC).", "r²SCAN with spin–orbit coupling Fermi sheets at 295 K, with their orbits in a magnetic field, in our DFT code (13 atoms): 81 s on 16 vCPUs (Intel Xeon).", "r²SCAN with spin–orbit coupling Fermi sheets at 295 K, for the sum over their triangles, in our DFT code (13 atoms): 451 s on 16 vCPUs (Intel Xeon)."]}